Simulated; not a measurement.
{"series": "on hydroxylated hexagonal La₂O₃(0001), with 10.0 OH per nm²: first TiL₄ binds at O–H and loses L as HL; and in this step H₂O replaces the grafted group's L with OH, releasing HL", "what_changes": "the ligand L", "about": "These values are gathered from the members' own records, and the series may have further members that aren't given here. A pair of members is compared in the methods that have both. The methods disagree on it if two put it in opposite orders, each by more than any stated margin, and it's otherwise too close to tell if one is within that margin. Signs are counted likewise. A percentage is null where the mean size is within the margin. Agreement between methods doesn't show that they're right.", "quantities": [{"quantity": "the barrier from the lowest earlier minimum on the surface to the saddle, in eV", "methods_and_checks": ["Plane-wave PAW DFT on slabs in the DFT code, with no zero-point terms. A learned potential proposed the structures, r²SCAN+rVV10 converged them, and any other method is a single point on those. This sort of step missed our check against measurements. Against 4 measured apparent activation energies, of silanes with silica's OH and of water with Al–CH₃, with zero-point terms added, r²SCAN+rVV10 was off by 0.27 eV on average (31% of their mean size), and too low in 2. On the same structures the error was 0.26 eV (30%) in HSE06-D3(BJ), 0.28 eV (33%) in rev-vdW-DF2, 0.48 eV (56%) in RPBE. Of 5 differences over 0.3 eV between those cases, r²SCAN+rVV10 had the right sign in 3, and was off by 0.45 eV (55%) on average. One reference was measured in supercritical CO₂, and one is our slope through two measured rates. No barrier of a metal precursor, or on a nitride, was checked. As a rough test of energies, one molecule's ligand exchanges in r²SCAN+rVV10 released this share of a whole cycle's measured heat, which includes the film's condensation: 72% for Al₂O₃. RPBE has no dispersion term, so can put a state that dispersion binds, as it does a large adsorbed molecule, far too high. The methods' agreement is therefore also counted without it."], "members": [{"member": "Cl", "note": "Its own record lists a doubt. It counts from the gas bound at another site.", "r²SCAN+rVV10": 0.97, "HSE06-D3(BJ)": 1.03, "rev-vdW-DF2": 0.95, "RPBE": 0.89, "ωB97M-V": 0.9}, {"member": "NMe₂", "note": "Its own record lists a doubt. It counts from the gas bound at another site.", "r²SCAN+rVV10": 0.17, "HSE06-D3(BJ)": 0.15, "rev-vdW-DF2": 0.09, "RPBE": 0.18, "ωB97M-V": 0.26}], "agreement": {"margin": 0.03, "all methods but RPBE": {"on_each_member's_sign": {"agree": 2, "disagree": 0}, "on_each_pair's_order": {"agree": 1, "disagree": 0}}, "all methods": {"on_each_member's_sign": {"agree": 2, "disagree": 0}, "on_each_pair's_order": {"agree": 1, "disagree": 0}}, "HSE06-D3(BJ) against r²SCAN+rVV10": {"on_each_member's_sign": {"agree": 2, "disagree": 0}, "on_each_pair's_order": {"agree": 1, "disagree": 0}, "mean_difference": 0.02, "mean_absolute_difference_as_percent_of_the_mean_size": 7.0, "mean_absolute_difference_in_changes_between_members_as_percent_of_their_mean_size": 10.0}, "rev-vdW-DF2 against r²SCAN+rVV10": {"on_each_member's_sign": {"agree": 2, "disagree": 0}, "on_each_pair's_order": {"agree": 1, "disagree": 0}, "mean_difference": -0.05, "mean_absolute_difference_as_percent_of_the_mean_size": 8.8, "mean_absolute_difference_in_changes_between_members_as_percent_of_their_mean_size": 7.5}, "ωB97M-V against r²SCAN+rVV10": {"on_each_member's_sign": {"agree": 2, "disagree": 0}, "on_each_pair's_order": {"agree": 1, "disagree": 0}, "mean_difference": 0.01, "mean_absolute_difference_as_percent_of_the_mean_size": 14.0, "mean_absolute_difference_in_changes_between_members_as_percent_of_their_mean_size": 20.0}, "RPBE against r²SCAN+rVV10": {"on_each_member's_sign": {"agree": 2, "disagree": 0}, "on_each_pair's_order": {"agree": 1, "disagree": 0}, "mean_difference": -0.035, "mean_absolute_difference_as_percent_of_the_mean_size": 7.9, "mean_absolute_difference_in_changes_between_members_as_percent_of_their_mean_size": 11.2}}}, {"quantity": "the largest rise on the whole way from the reactants to the products, any desorption included, in eV", "methods_and_checks": ["Plane-wave PAW DFT on slabs in the DFT code, with no zero-point terms. A learned potential proposed the structures, r²SCAN+rVV10 converged them, and any other method is a single point on those. This sort of step missed our check against measurements. Against 4 measured apparent activation energies, of silanes with silica's OH and of water with Al–CH₃, with zero-point terms added, r²SCAN+rVV10 was off by 0.27 eV on average (31% of their mean size), and too low in 2. On the same structures the error was 0.26 eV (30%) in HSE06-D3(BJ), 0.28 eV (33%) in rev-vdW-DF2, 0.48 eV (56%) in RPBE. Of 5 differences over 0.3 eV between those cases, r²SCAN+rVV10 had the right sign in 3, and was off by 0.45 eV (55%) on average. One reference was measured in supercritical CO₂, and one is our slope through two measured rates. No barrier of a metal precursor, or on a nitride, was checked. As a rough test of energies, one molecule's ligand exchanges in r²SCAN+rVV10 released this share of a whole cycle's measured heat, which includes the film's condensation: 72% for Al₂O₃. RPBE has no dispersion term, so can put a state that dispersion binds, as it does a large adsorbed molecule, far too high. The methods' agreement is therefore also counted without it."], "members": [{"member": "Cl", "note": "Its own record lists a doubt. It counts from the gas bound at another site.", "r²SCAN+rVV10": 1.51, "HSE06-D3(BJ)": 1.59, "rev-vdW-DF2": 1.39, "RPBE": 0.89, "ωB97M-V": 1.42}, {"member": "NMe₂", "note": "Its own record lists a doubt.", "r²SCAN+rVV10": 0.23, "HSE06-D3(BJ)": 0.2, "rev-vdW-DF2": 0.14, "RPBE": 0.18, "ωB97M-V": 0.26}], "agreement": {"margin": 0.03, "all methods but RPBE": {"on_each_member's_sign": {"agree": 2, "disagree": 0}, "on_each_pair's_order": {"agree": 1, "disagree": 0}}, "all methods": {"on_each_member's_sign": {"agree": 2, "disagree": 0}, "on_each_pair's_order": {"agree": 1, "disagree": 0}}, "HSE06-D3(BJ) against r²SCAN+rVV10": {"on_each_member's_sign": {"agree": 2, "disagree": 0}, "on_each_pair's_order": {"agree": 1, "disagree": 0}, "mean_difference": 0.025, "mean_absolute_difference_as_percent_of_the_mean_size": 6.3, "mean_absolute_difference_in_changes_between_members_as_percent_of_their_mean_size": 8.6}, "rev-vdW-DF2 against r²SCAN+rVV10": {"on_each_member's_sign": {"agree": 2, "disagree": 0}, "on_each_pair's_order": {"agree": 1, "disagree": 0}, "mean_difference": -0.105, "mean_absolute_difference_as_percent_of_the_mean_size": 12.1, "mean_absolute_difference_in_changes_between_members_as_percent_of_their_mean_size": 2.3}, "ωB97M-V against r²SCAN+rVV10": {"on_each_member's_sign": {"agree": 2, "disagree": 0}, "on_each_pair's_order": {"agree": 1, "disagree": 0}, "mean_difference": -0.03, "mean_absolute_difference_as_percent_of_the_mean_size": 6.9, "mean_absolute_difference_in_changes_between_members_as_percent_of_their_mean_size": 9.4}, "RPBE against r²SCAN+rVV10": {"on_each_member's_sign": {"agree": 2, "disagree": 0}, "on_each_pair's_order": {"agree": 1, "disagree": 0}, "mean_difference": -0.335, "mean_absolute_difference_as_percent_of_the_mean_size": 38.5, "mean_absolute_difference_in_changes_between_members_as_percent_of_their_mean_size": 44.5}}}, {"quantity": "the saddle's energy from the gas, in eV", "methods_and_checks": ["Plane-wave PAW DFT on slabs in the DFT code, with no zero-point terms. A learned potential proposed the structures, r²SCAN+rVV10 converged them, and any other method is a single point on those. This sort of step missed our check against measurements. Against 4 measured apparent activation energies, of silanes with silica's OH and of water with Al–CH₃, with zero-point terms added, r²SCAN+rVV10 was off by 0.27 eV on average (31% of their mean size), and too low in 2. On the same structures the error was 0.26 eV (30%) in HSE06-D3(BJ), 0.28 eV (33%) in rev-vdW-DF2, 0.48 eV (56%) in RPBE. Of 5 differences over 0.3 eV between those cases, r²SCAN+rVV10 had the right sign in 3, and was off by 0.45 eV (55%) on average. One reference was measured in supercritical CO₂, and one is our slope through two measured rates. No barrier of a metal precursor, or on a nitride, was checked. As a rough test of energies, one molecule's ligand exchanges in r²SCAN+rVV10 released this share of a whole cycle's measured heat, which includes the film's condensation: 72% for Al₂O₃. RPBE has no dispersion term, so can put a state that dispersion binds, as it does a large adsorbed molecule, far too high. The methods' agreement is therefore also counted without it."], "members": [{"member": "Cl", "note": "Its own record lists a doubt.", "r²SCAN+rVV10": -0.02, "HSE06-D3(BJ)": 0.06, "rev-vdW-DF2": 0.05, "RPBE": 0.46, "ωB97M-V": -0.01}, {"member": "NMe₂", "note": "Its own record lists a doubt.", "r²SCAN+rVV10": -0.57, "HSE06-D3(BJ)": -0.48, "rev-vdW-DF2": -0.5, "RPBE": 0.05, "ωB97M-V": -0.42}], "agreement": {"margin": 0.03, "all methods but RPBE": {"on_each_member's_sign": {"agree": 1, "disagree": 0, "too_close_to_tell": 1}, "on_each_pair's_order": {"agree": 1, "disagree": 0}}, "all methods": {"on_each_member's_sign": {"agree": 0, "disagree": 1, "too_close_to_tell": 1}, "on_each_pair's_order": {"agree": 1, "disagree": 0}}, "HSE06-D3(BJ) against r²SCAN+rVV10": {"on_each_member's_sign": {"agree": 1, "disagree": 0, "too_close_to_tell": 1}, "on_each_pair's_order": {"agree": 1, "disagree": 0}, "mean_difference": 0.085, "mean_absolute_difference_as_percent_of_the_mean_size": 28.8, "mean_absolute_difference_in_changes_between_members_as_percent_of_their_mean_size": 1.8}, "rev-vdW-DF2 against r²SCAN+rVV10": {"on_each_member's_sign": {"agree": 1, "disagree": 0, "too_close_to_tell": 1}, "on_each_pair's_order": {"agree": 1, "disagree": 0}, "mean_difference": 0.07, "mean_absolute_difference_as_percent_of_the_mean_size": 23.7, "mean_absolute_difference_in_changes_between_members_as_percent_of_their_mean_size": 0.0}, "ωB97M-V against r²SCAN+rVV10": {"on_each_member's_sign": {"agree": 1, "disagree": 0, "too_close_to_tell": 1}, "on_each_pair's_order": {"agree": 1, "disagree": 0}, "mean_difference": 0.08, "mean_absolute_difference_as_percent_of_the_mean_size": 27.1, "mean_absolute_difference_in_changes_between_members_as_percent_of_their_mean_size": 25.5}, "RPBE against r²SCAN+rVV10": {"on_each_member's_sign": {"agree": 0, "disagree": 1, "too_close_to_tell": 1}, "on_each_pair's_order": {"agree": 1, "disagree": 0}, "mean_difference": 0.55, "mean_absolute_difference_as_percent_of_the_mean_size": 186.4, "mean_absolute_difference_in_changes_between_members_as_percent_of_their_mean_size": 25.5}}}, {"quantity": "the adsorption energy, in eV", "methods_and_checks": ["Plane-wave PAW DFT on slabs in the DFT code, with no zero-point terms. A learned potential proposed the structures, r²SCAN+rVV10 converged them, and any other method is a single point on those. This sort of step missed our check against measurements. Against 4 measured apparent activation energies, of silanes with silica's OH and of water with Al–CH₃, with zero-point terms added, r²SCAN+rVV10 was off by 0.27 eV on average (31% of their mean size), and too low in 2. On the same structures the error was 0.26 eV (30%) in HSE06-D3(BJ), 0.28 eV (33%) in rev-vdW-DF2, 0.48 eV (56%) in RPBE. Of 5 differences over 0.3 eV between those cases, r²SCAN+rVV10 had the right sign in 3, and was off by 0.45 eV (55%) on average. One reference was measured in supercritical CO₂, and one is our slope through two measured rates. No barrier of a metal precursor, or on a nitride, was checked. As a rough test of energies, one molecule's ligand exchanges in r²SCAN+rVV10 released this share of a whole cycle's measured heat, which includes the film's condensation: 72% for Al₂O₃. RPBE has no dispersion term, so can put a state that dispersion binds, as it does a large adsorbed molecule, far too high. The methods' agreement is therefore also counted without it."], "members": [{"member": "Cl", "note": "Its own record lists a doubt. In its adsorbed state a bond of the surface's own has already changed.", "r²SCAN+rVV10": -0.99, "HSE06-D3(BJ)": -0.97, "rev-vdW-DF2": -0.9, "RPBE": -0.43, "ωB97M-V": -0.91}, {"member": "NMe₂", "note": "Its own record lists a doubt.", "r²SCAN+rVV10": -0.74, "HSE06-D3(BJ)": -0.63, "rev-vdW-DF2": -0.57, "RPBE": -0.03, "ωB97M-V": -0.68}], "agreement": {"margin": 0.03, "all methods but RPBE": {"on_each_member's_sign": {"agree": 2, "disagree": 0}, "on_each_pair's_order": {"agree": 1, "disagree": 0}}, "all methods": {"on_each_member's_sign": {"agree": 1, "disagree": 0, "too_close_to_tell": 1}, "on_each_pair's_order": {"agree": 1, "disagree": 0}}, "HSE06-D3(BJ) against r²SCAN+rVV10": {"on_each_member's_sign": {"agree": 2, "disagree": 0}, "on_each_pair's_order": {"agree": 1, "disagree": 0}, "mean_difference": 0.065, "mean_absolute_difference_as_percent_of_the_mean_size": 7.5, "mean_absolute_difference_in_changes_between_members_as_percent_of_their_mean_size": 36.0}, "rev-vdW-DF2 against r²SCAN+rVV10": {"on_each_member's_sign": {"agree": 2, "disagree": 0}, "on_each_pair's_order": {"agree": 1, "disagree": 0}, "mean_difference": 0.13, "mean_absolute_difference_as_percent_of_the_mean_size": 15.0, "mean_absolute_difference_in_changes_between_members_as_percent_of_their_mean_size": 32.0}, "ωB97M-V against r²SCAN+rVV10": {"on_each_member's_sign": {"agree": 2, "disagree": 0}, "on_each_pair's_order": {"agree": 1, "disagree": 0}, "mean_difference": 0.07, "mean_absolute_difference_as_percent_of_the_mean_size": 8.1, "mean_absolute_difference_in_changes_between_members_as_percent_of_their_mean_size": 8.0}, "RPBE against r²SCAN+rVV10": {"on_each_member's_sign": {"agree": 1, "disagree": 0, "too_close_to_tell": 1}, "on_each_pair's_order": {"agree": 1, "disagree": 0}, "mean_difference": 0.635, "mean_absolute_difference_as_percent_of_the_mean_size": 73.4, "mean_absolute_difference_in_changes_between_members_as_percent_of_their_mean_size": 60.0}}}, {"quantity": "the reaction energy, in eV", "methods_and_checks": ["Plane-wave PAW DFT on slabs in the DFT code, with no zero-point terms. A learned potential proposed the structures, r²SCAN+rVV10 converged them, and any other method is a single point on those. This sort of step missed our check against measurements. Against 4 measured apparent activation energies, of silanes with silica's OH and of water with Al–CH₃, with zero-point terms added, r²SCAN+rVV10 was off by 0.27 eV on average (31% of their mean size), and too low in 2. On the same structures the error was 0.26 eV (30%) in HSE06-D3(BJ), 0.28 eV (33%) in rev-vdW-DF2, 0.48 eV (56%) in RPBE. Of 5 differences over 0.3 eV between those cases, r²SCAN+rVV10 had the right sign in 3, and was off by 0.45 eV (55%) on average. One reference was measured in supercritical CO₂, and one is our slope through two measured rates. No barrier of a metal precursor, or on a nitride, was checked. As a rough test of energies, one molecule's ligand exchanges in r²SCAN+rVV10 released this share of a whole cycle's measured heat, which includes the film's condensation: 72% for Al₂O₃. RPBE has no dispersion term, so can put a state that dispersion binds, as it does a large adsorbed molecule, far too high. The methods' agreement is therefore also counted without it."], "members": [{"member": "Cl", "note": "Its own record lists a doubt.", "r²SCAN+rVV10": 0.52, "HSE06-D3(BJ)": 0.63, "rev-vdW-DF2": 0.49, "RPBE": 0.46, "ωB97M-V": 0.51}, {"member": "NMe₂", "note": "Its own record lists a doubt.", "r²SCAN+rVV10": -0.73, "HSE06-D3(BJ)": -0.62, "rev-vdW-DF2": -0.69, "RPBE": -1.2, "ωB97M-V": -0.71}], "agreement": {"margin": 0.03, "all methods but RPBE": {"on_each_member's_sign": {"agree": 2, "disagree": 0}, "on_each_pair's_order": {"agree": 1, "disagree": 0}}, "all methods": {"on_each_member's_sign": {"agree": 2, "disagree": 0}, "on_each_pair's_order": {"agree": 1, "disagree": 0}}, "HSE06-D3(BJ) against r²SCAN+rVV10": {"on_each_member's_sign": {"agree": 2, "disagree": 0}, "on_each_pair's_order": {"agree": 1, "disagree": 0}, "mean_difference": 0.11, "mean_absolute_difference_as_percent_of_the_mean_size": 17.6, "mean_absolute_difference_in_changes_between_members_as_percent_of_their_mean_size": 0.0}, "rev-vdW-DF2 against r²SCAN+rVV10": {"on_each_member's_sign": {"agree": 2, "disagree": 0}, "on_each_pair's_order": {"agree": 1, "disagree": 0}, "mean_difference": 0.005, "mean_absolute_difference_as_percent_of_the_mean_size": 5.6, "mean_absolute_difference_in_changes_between_members_as_percent_of_their_mean_size": 5.6}, "ωB97M-V against r²SCAN+rVV10": {"on_each_member's_sign": {"agree": 2, "disagree": 0}, "on_each_pair's_order": {"agree": 1, "disagree": 0}, "mean_difference": 0.005, "mean_absolute_difference_as_percent_of_the_mean_size": 2.4, "mean_absolute_difference_in_changes_between_members_as_percent_of_their_mean_size": 2.4}, "RPBE against r²SCAN+rVV10": {"on_each_member's_sign": {"agree": 2, "disagree": 0}, "on_each_pair's_order": {"agree": 1, "disagree": 0}, "mean_difference": -0.265, "mean_absolute_difference_as_percent_of_the_mean_size": 42.4, "mean_absolute_difference_in_changes_between_members_as_percent_of_their_mean_size": 32.8}}}]}